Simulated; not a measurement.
{"formula": "YPd2Sb", "space_group": "Fm-3m", "property": "surface energy and work function", "of": {"face": "(1 1 1)", "termination": "half a plane of Sb, with Pd at 0.98 Å beneath it as cut"}, "method": {"name": "r²SCAN on a slab", "program": "dft", "known_error": "In our r²SCAN tests, work functions were 0.2 eV too low on average and up to 0.7 (37 faces of 16 crystals), and five elements' mean surface energies within 21% of measurement; compounds' are untested."}, "notes": ["The surface stress is rough: in our test on one face of a metal, it went from 0.8 to 1.9 N/m with the mesh and the thickness.", "The cut leaves half of one plane on each side, and a face that ends in a whole plane can have very different values.", "The cut breaks 20.1 Pd–Sb (2.93 Å), 15.1 Y–Sb (3.39 Å) and 10.1 Y–Pd (2.93 Å) bonds per nm², besides 15.1 Pd–Pd (3.39 Å) contacts, for the two new faces together.", "The slab is bare and stoichiometric. A learned potential (PET-OMat) chose its cut and starting positions, from which r²SCAN relaxed it, with its middle held. A reconstruction may have been missed, and no other thickness was tried.", "The values leave out spin–orbit coupling."], "caution": "Some of these results are doubtful; see the notes after them.", "structure": {"cell": {"a": 6.773}, "sites": [["Y", "4a", 0, 0, 0], ["Pd", "8c", 0.25, 0.25, 0.25], ["Sb", "4b", 0.5, 0.5, 0.5]], "relaxed_in": "r²SCAN", "starting_structure": "a calculated one from the Materials Cloud three-dimensional crystals database, as copied in the data set Massive Atomic Diversity", "slab": {"atoms": 32, "thickness_A": 15.6, "surface_cell": {"a": 4.79, "b": 8.29, "gamma": 90.0}}}, "values": {"surface_energy_J_per_m2": 1.04, "work_function_eV": 4.61, "tensile_surface_stress_averaged_over_directions_N_per_m": 0.6, "outer_atoms_move_out_from_slab_middle_A": {"Sb": -0.21}}, "ground_state": {"method": "r²SCAN", "program": "dft", "energy_above_hull_meV_per_atom": 120, "magnetic_order": "none"}, "notes_on_the_results": {"notes": ["Relaxed in a learned potential, the crystal itself gains a little by distorting, which may have lowered this surface energy by up to 0.05 J/m²."]}, "run_times": {"this_property": ["The learned potential PET-OMat, first guess at the structure, which DFT may not use (4 atoms): 12 s on 4 vCPUs (Intel Xeon).", "The learned potential PET-OMat, screening and relaxations of candidate slabs, 3 runs (at most 112 atoms): from 56 s (1 face) to 1.7 min (8 faces) on 16 vCPUs, summing to 3.8 min.", "r²SCAN relaxation in a fixed cell, 5 runs (cell with vacuum): from 19 s (16 atoms, 64 k-points, 6 steps) to 61 s (40 atoms, 32 k-points, 5 steps) on 16 vCPUs (AMD EPYC), summing to 3.1 min.", "r²SCAN single point, 7 runs: from 16 s (16 atoms, 144 k-points, cell with vacuum) to 64 s (40 atoms, 72 k-points, cell with vacuum) on 16 vCPUs (AMD EPYC), summing to 3.9 min.", "r²SCAN single point, 3 runs (4 atoms): from 28 s (2,448 k-points) to 54 s (2,688 k-points) on 4 vCPUs (AMD EPYC), summing to 1.9 min.", "Together these used 3.0 vCPU-hours.", "These runs were for 5 cuts of its faces together."]}}